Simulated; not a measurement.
{"formula": "Ir5Ga3", "space_group": "Cmmm", "property": "orbital make-up of the electronic states", "method": {"name": "r²SCAN, with Löwdin's projections of the states", "program": "our DFT code", "known_error": "In our tests on 61 crystals, our DFT code and VASP agreed within 0.05 eV on a centre and 1 point on a share nine times in ten, but another choice of orbitals often changes a share by 10 to 60% of itself, and typically moves a centre by 0.1 eV, or by 0.3 for an early metal's d and 0.7 for a metal's p."}, "notes": ["Our DFT code projects the states on free atoms' orbitals, made orthogonal by Löwdin's method, and our own script averages over energy, so counts and shares are approximate.", "A shell's centre is the mean energy of the middle 80% of its filled states, over all its element's atoms, and its marks are the means around their 10% and 90% points. Its count includes its share of the bonds, so a formally empty shell has one too.", "Energies are from the Fermi level, and states are counted down to −12 eV, or −17 for Ga 4s and Ga 4p. A shell may have gaps between its marks, so its centre is a mean and needn't be a level. Weight in a distant band can pull a mark far out, and the centre too.", "Densities of states are of both spins, and are converged to about 5%, except beside narrow peaks and in dips. Those at the Fermi level are averaged over about 0.1 eV, so beside a steep edge they take in its tail.", "The rest of the states lies in shells that aren't named, such as most elements' outer s, or in no orbital, as between the atoms. Most metals' empty p shells aren't projected on, so their neighbours' counts and shares take in part of that weight.", "These states are calculated without spin–orbit coupling, which would split Ir 5d."], "structure": {"cell": {"a": 6.954, "b": 8.157, "c": 3.978}, "sites": [["Ir", "2a", 0, 0, 0], ["Ir", "4e", 0.25, 0.25, 0], ["Ir", "4h", 0.2791, 0, 0.5], ["Ga", "2b", 0.5, 0, 0], ["Ga", "4j", 0, 0.2236, 0.5]], "relaxed_in": "r²SCAN", "starting_structure": "a calculated one from the Alexandria database"}, "values": {"filled_shells": {"Ir 5d": {"electrons_per_atom": 8.0, "centre_eV": -2.9, "lower_mark_eV": -5.8, "upper_mark_eV": -0.6}, "Ga 4s": {"electrons_per_atom": 1.1, "centre_eV": -7.84, "lower_mark_eV": -10.3, "upper_mark_eV": -2.9}, "Ga 4p": {"electrons_per_atom": 2.2, "centre_eV": -4.72, "lower_mark_eV": -8.6, "upper_mark_eV": -1.4}}, "states_at_the_fermi_level_per_eV_per_atom": 0.58, "mean_states_per_eV_per_atom_in_ranges_from_the_fermi_level": {"−1.5 to 0 eV": 1.11, "−0.3 to 0 eV": 0.82, "0 to 0.3 eV": 0.54, "0 to 1.5 eV": 0.35}, "shares_at_the_fermi_level_percent": {"Ir 5d": 78, "Ga 4p": 10, "Ga 4s": 4, "the rest": 8}, "states_at_the_fermi_level_per_eV_per_atom_of_its_element": {"Ir 5d": 0.72, "Ga 4s": 0.065, "Ga 4p": 0.15}}, "ground_state": {"method": "r²SCAN", "program": "our DFT code", "energy_above_hull_meV_per_atom": 92, "magnetic_order": "none"}, "notes_on_the_results": {"notes": ["Within 1.5 eV of the Fermi level the density of states, per eV and atom and averaged over about 0.1 eV, is highest (1.38) at −0.40 eV. It stays above half of that from −2.18 to −0.12 eV, which reaches beyond those 1.5 eV. Within 1.5 eV of the Fermi level it is lowest (0.14) at the upper end of that range."]}, "run_times": {"this_property": ["Our DFT code, r²SCAN single point with density of states (8 atoms, 441 k-points, 2,873-point k-mesh for the density of states): 47 s on 16 vCPUs (Intel Xeon)."]}}